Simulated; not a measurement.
{"conductor": "W (bcc)", "boundary": "Σ3 (111)[1-10] symmetric tilt boundary", "disorientation_deg": 60.0, "guest": "Sn", "series": ["The resistance that guests add to the Σ3 (111)[1-10] symmetric tilt boundary of W (bcc)", "The resistance that Sn adds to conductors' grain boundaries"], "method": "Landauer transmission at zero bias between two semi-infinite perfect crystals, from plane-wave PAW DFT in our DFT code, in r²SCAN, PBEsol, LAK (the meta-GGA of Lebeda, Aschebrock and Kümmel) and PBEsol+SOC (with spin–orbit coupling), all on one structure. The junction's potential comes from a slab of 53 atoms, with about 15 Å or more of each crystal, k-points that span 38 Å or more, a Gaussian smearing of 0.1 eV and no search for lower electronic states. Each crystal's potential comes from a bulk run of its own. The plane waves fade out smoothly around 330 eV in r²SCAN, 330 eV in PBEsol, 570 eV in LAK and 330 eV in PBEsol+SOC. The conductance per area, G, is averaged over the electrons' energies at 300 K, with the atoms at rest, and is summed over 1,340 inequivalent k-points in r²SCAN, which the program refined. With G₁ and G₂ the perfect crystals' ballistic conductances, the specific resistance is 1/G − (1/G₁ + 1/G₂)/2, a formula that takes the arriving electrons' directions to be randomised. 1 fΩ m² is 10⁻¹⁵ Ω m². Those sizes and methods are of the cell with 5.75 guests per nm². The clean boundary has the same cutoffs, in its own repeat.", "structure_found_by": "The clean boundary is flat, ordered and at 0 K. 3,312 trials on interatomic potentials, ranked by the learned potential PET-MAD, proposed its forms. r²SCAN relaxed the best in a periodic bicrystal, whose boundaries are about 14 Å apart, and this is the lowest that ended soundly, or the simplest that ties with it. It was then set between two perfect crystals at r²SCAN's lattice, which were held at the offset of that bicrystal's grains, and r²SCAN relaxed the 20 Å between them again, in a slab with about 7 Å or more of each. At 1.44 guests per nm², a learned potential proposed the guest's sites, r²SCAN relaxed 5 of them, and the lowest sound one was taken. Each denser cell starts from that site in a smaller repeat, with no new search, so it needn't be the lowest form at its coverage, and whether it would form wasn't calculated. Every cell was relaxed as a bicrystal with guests at one of its two boundaries, whose grains could part and slide, and then between perfect crystals as the clean one was. The guests are an ordered array, and not a random one. The dilute guest had no moment over 0.1 μB, so no cell has spin.", "tests": "On 15 ordered grain boundaries in 11 conductors, 25 Å of each crystal in the slab changed the resistance by at most 0.5%. Relaxing a region about 10 Å thicker around each of those boundaries changed its resistance by at most 2%. As a second code, SIESTA with TBtrans repeated 200 of our smaller ordered boundaries in PBEsol, on the same structures and by the same formula. Of those, 95 had a guest, and 183 were drawn at random. It gave no result on 2 more. Our DFT code's whole resistance differed from SIESTA's by a median 1.3%, and by at most 20%. In seven null tests, in which the guest was the host's own atom in a shaken supercell, the resistance came within 1.5% of the clean boundary's, and our margin for a real change is twice that. Without the refined run, what the guests add in the main method moved by a median 0.2% of the clean boundary's resistance, and by at most 3%, in 51 cells of 19 cases. A null test at copper's coherent twin was then 3.6% off, so without that run the margin is 7% at a boundary that reflects under a tenth.", "lab_check": "We found no usable measurement of what a known amount of an impurity adds to a boundary's resistance. On elemental metals' clean boundaries this method missed its lab check, as in earlier studies, since real polycrystals resisted up to several times as much.", "the_dilute_site": {"about": "In r²SCAN, PBEsol and RPBE, on r²SCAN's structures, scaled to each method's lattice, at a fixed length and at 0 K. A negative energy favours the boundary over the guest's lowest site in the bulk. In 20 tests, twice the area moved such an energy by about 0.04 eV on average (3 to 6% of the mean size), and by 0.2 eV at most. The lab check above isn't of these energies.", "sort": "in place of W", "distance_from_the_boundary's_plane_A": 0.0, "segregation_energy_eV": {"r²SCAN": -1.68, "PBEsol": -1.51, "RPBE": -1.54}}, "by_coverage": [{"guests_per_nm2": 1.44, "guests'_spacing_along_their_rows_and_between_those_A": [9.0, 7.7], "doubts": ["Some of these results are doubtful; see the notes after them."], "results": {"r²SCAN": {"specific_resistance_fOhm_m2": 1.49, "conductance_per_fOhm_m2": 0.374, "perfect_crystal's_ballistic_conductance_per_fOhm_m2": 0.846, "percent_of_channels_reflected": 55.8, "program's_estimate_of_the_k_sum's_error_in_the_conductance_percent": 0.8}, "PBEsol": {"specific_resistance_fOhm_m2": 1.38, "conductance_per_fOhm_m2": 0.4072, "perfect_crystal's_ballistic_conductance_per_fOhm_m2": 0.93, "percent_of_channels_reflected": 56.2, "program's_estimate_of_the_k_sum's_error_in_the_conductance_percent": 0.8}, "LAK": {"specific_resistance_fOhm_m2": 1.77, "conductance_per_fOhm_m2": 0.3197, "perfect_crystal's_ballistic_conductance_per_fOhm_m2": 0.737, "percent_of_channels_reflected": 56.6, "program's_estimate_of_the_k_sum's_error_in_the_conductance_percent": 0.6}, "PBEsol+SOC": {"specific_resistance_fOhm_m2": 1.53, "conductance_per_fOhm_m2": 0.3578, "perfect_crystal's_ballistic_conductance_per_fOhm_m2": 0.79, "percent_of_channels_reflected": 54.7, "program's_estimate_of_the_k_sum's_error_in_the_conductance_percent": 1.0}}, "clean_boundary's_specific_resistance_fOhm_m2": {"r²SCAN": 1.47, "PBEsol": 1.41, "LAK": 1.67, "PBEsol+SOC": 1.44}, "added_resistance_fOhm_m2": {"r²SCAN": 0.02, "PBEsol": -0.03, "LAK": 0.1, "PBEsol+SOC": 0.09}, "added_as_percent_of_the_clean": {"r²SCAN": 1, "PBEsol": -2, "LAK": 6, "PBEsol+SOC": 6}, "agreement": "The change is within our margin of 3% in some of the methods.", "in_r²SCAN": {"guest's_neighbours_within_1.25_times_its_shortest_bonds_A": {"W": [2.93, 2.93, 2.93, 2.93, 2.93, 2.93, 2.93, 2.93, 3.29, 3.29, 3.29, 3.29, 3.29, 3.29]}, "widening_over_the_clean_boundary_A": 0.05, "grains'_slide_from_the_start_A": 0.0, "largest_change_in_a_distance_under_3.5_A_from_the_start_A": 0.01, "guest's_Bader_charge_e": 0.01}, "notes_on_the_results": {"doubts": ["The methods differ by more than twofold on what the guest adds, so its size is unsettled.", "In r²SCAN and PBEsol and LAK and PBEsol+SOC this cell or the clean one lacks the second, refined self-consistent run, so their difference is less sure."]}}, {"guests_per_nm2": 2.87, "guests'_spacing_along_their_rows_and_between_those_A": [4.5, 7.8], "doubts": ["Some of these results are doubtful; see the notes after them."], "results": {"r²SCAN": {"specific_resistance_fOhm_m2": 1.67, "conductance_per_fOhm_m2": 0.3499, "perfect_crystal's_ballistic_conductance_per_fOhm_m2": 0.845, "percent_of_channels_reflected": 58.6, "program's_estimate_of_the_k_sum's_error_in_the_conductance_percent": 0.7}, "PBEsol": {"specific_resistance_fOhm_m2": 1.56, "conductance_per_fOhm_m2": 0.3791, "perfect_crystal's_ballistic_conductance_per_fOhm_m2": 0.93, "percent_of_channels_reflected": 59.2, "program's_estimate_of_the_k_sum's_error_in_the_conductance_percent": 0.9}, "LAK": {"specific_resistance_fOhm_m2": 1.95, "conductance_per_fOhm_m2": 0.3022, "perfect_crystal's_ballistic_conductance_per_fOhm_m2": 0.737, "percent_of_channels_reflected": 59.0, "program's_estimate_of_the_k_sum's_error_in_the_conductance_percent": 0.6}, "PBEsol+SOC": {"specific_resistance_fOhm_m2": 1.74, "conductance_per_fOhm_m2": 0.3336, "perfect_crystal's_ballistic_conductance_per_fOhm_m2": 0.792, "percent_of_channels_reflected": 57.9, "program's_estimate_of_the_k_sum's_error_in_the_conductance_percent": 0.8}}, "clean_boundary's_specific_resistance_fOhm_m2": {"r²SCAN": 1.47, "PBEsol": 1.41, "LAK": 1.67, "PBEsol+SOC": 1.44}, "added_resistance_fOhm_m2": {"r²SCAN": 0.2, "PBEsol": 0.15, "LAK": 0.28, "PBEsol+SOC": 0.29}, "added_as_percent_of_the_clean": {"r²SCAN": 14, "PBEsol": 11, "LAK": 17, "PBEsol+SOC": 20}, "agreement": "All 4 methods with a value have it raise the resistance, by 11% to 20%.", "in_r²SCAN": {"guest's_neighbours_within_1.25_times_its_shortest_bonds_A": {"W": [2.91, 2.91, 2.93, 2.93, 2.93, 2.93, 2.96, 2.96, 3.3, 3.3, 3.3, 3.3, 3.31, 3.31]}, "widening_over_the_clean_boundary_A": 0.09, "grains'_slide_from_the_start_A": 0.01, "largest_change_in_a_distance_under_3.5_A_from_the_start_A": 0.06, "guest's_Bader_charge_e": 0.03}, "notes_on_the_results": {"doubts": ["In r²SCAN and PBEsol and LAK and PBEsol+SOC this cell or the clean one lacks the second, refined self-consistent run, so their difference is less sure."]}}, {"guests_per_nm2": 5.75, "guests'_spacing_along_their_rows_and_between_those_A": [4.5, 3.9], "doubts": ["Some of these results are doubtful; see the notes after them."], "results": {"r²SCAN": {"specific_resistance_fOhm_m2": 2.09, "conductance_per_fOhm_m2": 0.3048, "perfect_crystal's_ballistic_conductance_per_fOhm_m2": 0.843, "percent_of_channels_reflected": 63.9, "program's_estimate_of_the_k_sum's_error_in_the_conductance_percent": 0.6}, "PBEsol": {"specific_resistance_fOhm_m2": 1.85, "conductance_per_fOhm_m2": 0.3413, "perfect_crystal's_ballistic_conductance_per_fOhm_m2": 0.93, "percent_of_channels_reflected": 63.3, "program's_estimate_of_the_k_sum's_error_in_the_conductance_percent": 0.7}, "LAK": {"specific_resistance_fOhm_m2": 2.41, "conductance_per_fOhm_m2": 0.2656, "perfect_crystal's_ballistic_conductance_per_fOhm_m2": 0.736, "percent_of_channels_reflected": 63.9, "program's_estimate_of_the_k_sum's_error_in_the_conductance_percent": 0.8}, "PBEsol+SOC": {"specific_resistance_fOhm_m2": 2.26, "conductance_per_fOhm_m2": 0.284, "perfect_crystal's_ballistic_conductance_per_fOhm_m2": 0.794, "percent_of_channels_reflected": 64.2, "program's_estimate_of_the_k_sum's_error_in_the_conductance_percent": 0.8}}, "clean_boundary's_specific_resistance_fOhm_m2": {"r²SCAN": 1.47, "PBEsol": 1.41, "LAK": 1.67, "PBEsol+SOC": 1.44}, "added_resistance_fOhm_m2": {"r²SCAN": 0.62, "PBEsol": 0.44, "LAK": 0.73, "PBEsol+SOC": 0.82}, "added_as_percent_of_the_clean": {"r²SCAN": 43, "PBEsol": 31, "LAK": 44, "PBEsol+SOC": 57}, "agreement": "All 4 methods with a value have it raise the resistance, by 31% to 57%.", "in_r²SCAN": {"guest's_neighbours_within_1.25_times_its_shortest_bonds_A": {"W": [2.92, 2.92, 2.92, 2.92, 2.92, 2.92, 3.02, 3.02, 3.33, 3.33, 3.33, 3.33, 3.33, 3.33]}, "widening_over_the_clean_boundary_A": 0.2, "grains'_slide_from_the_start_A": 0.01, "largest_change_in_a_distance_under_3.5_A_from_the_start_A": 0.11, "guest's_Bader_charge_e": 0.04}, "notes_on_the_results": {"doubts": ["In r²SCAN and PBEsol and LAK and PBEsol+SOC this cell or the clean one lacks the second, refined self-consistent run, so their difference is less sure."]}}], "the_boundary": {"about": "In r²SCAN, for the clean boundary in the periodic bicrystal. A bond joins atoms within 3.83 Å. An atom is disturbed if its neighbours lie, as a root mean square, over a tenth of the shortest bond from their places in either grain.", "lattice_constants_A": [3.169, 3.169, 3.169], "energy_J_m2": 2.584, "excess_volume_A3_per_A2": 0.36, "repeat's_area_A2": 17.4, "the_boundary's_plane_is": "a mirror", "disturbed_atoms_per_nm2": 28.7, "net_bonds_missing_per_nm2": 23.0, "shortest_distances_A": {"bicrystal": {"W–W": 2.49}, "bulk": {"W–W": 2.74}}}, "structure_at_5.75_guests_per_nm2": {"guest's_place_among_the_atoms_between_counted_from_0": 10, "repeat_in_the_plane_A": [[4.4816, 0.0, 0.0], [2.2408, 3.8812, 0.0]], "lower_crystal": {"fills_the_heights_below_A": 4.308, "vectors_A": [[2.2408, -3.8812, 0.0], [4.4816, 0.0, 0.0], [2.2408, -1.2937, 0.9148]], "atoms_A": [["W", 2.232, 1.297, 7.51]]}, "atoms_between_A": [["W", 2.232, 1.297, 4.76], ["W", 4.473, 0.003, 5.682], ["W", 4.473, 2.59, 6.58], ["W", 2.232, 1.297, 7.509], ["W", 4.473, 0.003, 8.418], ["W", 4.472, 2.59, 9.359], ["W", 2.232, 1.297, 10.229], ["W", 4.472, 0.003, 11.171], ["W", 4.472, 2.59, 12.085], ["W", 2.231, 1.297, 12.844], ["Sn", 4.472, 0.003, 14.188], ["W", 2.231, 1.297, 15.532], ["W", 4.472, 2.591, 16.291], ["W", 4.471, 0.003, 17.205], ["W", 2.231, 1.297, 18.147], ["W", 4.471, 2.591, 19.017], ["W", 4.471, 0.003, 19.958], ["W", 2.231, 1.297, 20.867], ["W", 4.471, 2.591, 21.796], ["W", 4.471, 0.003, 22.694], ["W", 2.23, 1.297, 23.616]], "upper_crystal": {"fills_the_heights_above_A": 24.068, "vectors_A": [[-2.2408, 3.8812, 0.0], [-4.4816, 0.0, 0.0], [-2.2408, 1.2937, 0.9148]], "atoms_A": [["W", 2.23, 1.297, 20.866]]}}, "run_times": ["r²SCAN relaxation between two leads, in our DFT code, 2 runs (37 atoms): 25 to 54 s each on 16 vCPUs (AMD EPYC).", "r²SCAN relaxation of a bicrystal and its third vector, in our DFT code, 2 runs (120 atoms): 61 to 162 s each on 32 vCPUs (AMD EPYC 9755, Intel Xeon).", "r²SCAN relaxation between two leads, in our DFT code, 2 runs (74 to 148 atoms): 78 to 339 s each on 32 vCPUs (AMD EPYC, Intel Xeon).", "r²SCAN transmission in our DFT code, 2 runs (106 to 212 atoms): 191 to 384 s each on one H100.", "PBEsol transmission in our DFT code (212 atoms): 344 s on one H100.", "LAK transmission in our DFT code, 2 runs (106 to 212 atoms): 184 to 534 s each on one H100.", "PBEsol+SOC transmission in our DFT code, 3 runs (53 to 212 atoms): 210 to 1,826 s each on one H100.", "r²SCAN transmission in our DFT code, 2 runs (53 atoms): 352 to 668 s each on 16 vCPUs (AMD EPYC, AMD EPYC 9755).", "PBEsol transmission in our DFT code, 2 runs (53 atoms): 243 to 642 s each on 16 vCPUs (AMD EPYC, AMD EPYC 9755).", "LAK transmission in our DFT code, 2 runs (53 atoms): 334 to 1,146 s each on 16 vCPUs (AMD EPYC, Intel Xeon).", "PBEsol+SOC transmission in our DFT code (53 atoms): 1,162 s on 32 vCPUs (Intel Xeon).", "r²SCAN relaxation of a bicrystal and its third vector, in our DFT code, 4 runs (30 to 60 atoms): 9 to 94 s each on 16 vCPUs (AMD EPYC, Intel Xeon).", "PBEsol transmission in our DFT code (106 atoms): 2,176 s on 32 vCPUs (Intel Xeon)."]}